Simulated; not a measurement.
{"formula": "HfZr6Zn", "space_group": "Pm-3", "property": "optical response and colour of a metal", "method": {"name": "r²SCAN", "program": "dft", "known_error": "In our tests on 21 metals, its reflectance near 633 nm missed the measured one by 4 percentage points in the median, but by 19 to 28 in copper, TiN and AuAl₂, and in an earlier test by 38 in VN."}, "notes": ["The spectrum is that of independent particles, without local fields or spin–orbit coupling. The free electrons' damping isn't calculated, but taken as 0.1 eV. The transitions between bands are smeared by 0.1 eV, and their lifetimes, which would smooth peaks and dips, are left out.", "A reflectance is a flat surface's at normal incidence, and the colour is that of its mirror reflection in daylight. They and ε are means over polarisations. The film is free-standing and has that mean ε, and the sunlight is AM1.5G. The sphere is far smaller than the wavelength, and a value for a range is a mean over photon energy.", "The lowest plasmon is taken as the first energy at which ε₁ rises through zero with an ε₂ under 2, or under 5 if that zero is sharp. The strongest peak of energy loss can lie far higher. Over 8 eV ε₁ often grazes zero, so the plasmon can be many eV wide, and another zero could have counted. Its energy hasn't been tested against measurement."], "values": {"unscreened_plasma_energy_of_free_electrons_eV": 3.12, "lowest_plasmon_eV": 16.35, "interband_onset_eV": null, "reflectance_percent": {"450 nm": 58, "550 nm": 64, "633 nm": 64, "650 nm": 64}, "permittivity_at_633_nm": {"ε1": -9.0, "ε2": 24}, "interband_ε2": {"0.5 eV": 109, "0.75 eV": 74, "1 eV": 63, "1.25 eV": 47, "1.5 eV": 31, "2 eV": 24, "3 eV": 12, "5 eV": 6.7}, "plasmonic_quality_−ε1/ε2_at_633_nm": 0.37, "colour_CIELAB": {"L*": 84, "a*": -2, "b*": 5, "C*": 5}, "sunlight_absorbed_by_an_opaque_piece_percent": 33, "daylight_through_a_10_nm_film_percent": 20, "absorption_of_a_small_sphere_in_water_um2_per_um3": {"400 to 700 nm": 16, "700 to 1350 nm": 3.6}, "mean_interband_ε2_from_800_to_2500_nm": 61}, "structure": {"cell": {"a": 5.594}, "sites": [["Hf", "1a", 0, 0, 0], ["Zr", "6f", 0.2551, 0, 0.5], ["Zn", "1b", 0.5, 0.5, 0.5]], "relaxed_in": "r²SCAN", "starting_structure": "a calculated one from the Alexandria database"}, "ground_state": {"method": "r²SCAN", "program": "dft", "energy_above_hull_meV_per_atom": 117, "magnetic_order": "none"}, "notes_on_the_results": {"notes": ["With the transitions between bands, the lowest plasmon lies at 16.35 eV, where the mean ε₁ rises through zero and ε₂, with the free electrons' part, is 0.41.", "Up to 8 eV, the mean ε₂ of the transitions between bands has a local peak of 8.3 at 5.9 eV. It is already over 1 at 0.3 eV, the lowest energy that is looked at, so no onset is given. A clear window, in which it stays under 1 just above the plasmon, is looked for only where the plasmon lies under 5 eV.", "The absorption of a small sphere of it in water has no strong, clear peak between 0.5 and 5 eV, but rises to 74 μm² per μm³ by 5 eV. The sphere's plasmon needs ε₁ near −3.5 and a small ε₂."]}, "run_times": {"this_property": ["r²SCAN single point with independent-particle optics (8 atoms, 432 k-points, 143 bands, k·p interpolation between the k-points): 1.7 min on 4 vCPUs (Intel Xeon)."]}}